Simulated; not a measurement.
{"formula": "Tm2Pt", "space_group": "Pnma", "property": "pair of antisites", "of": {"defect": "Pt and Tm on each other's sites", "charge": 0}, "method": {"name": "r²SCAN supercell, relaxed in a fixed cell", "program": "our DFT code", "known_error": "It wasn't checked against measurement; in our tests larger cells changed it by up to 0.52 eV, and may change it by more where the two atoms aren't neighbours or leave their sites."}, "notes": ["Two nearby atoms of unlike elements, from among Pt and Tm, were exchanged in a supercell of 48 atoms that repeats every 11.1 Å, and all atoms were relaxed in the fixed cell.", "An element's sites are numbered in the order in which the structure lists them.", "The values leave out spin–orbit coupling.", "The remaining notes are on the crystal's structure and ground state.", "Tm is calculated as trivalent, with its 4f electrons held in the core, so their moment and levels are left out. Its PAW file is pslibrary's, regenerated with an added f projector that was set by agreement with VASP.", "The ground state's values with spin–orbit coupling are our DFT code's without it, plus the changes that VASP finds in r²SCAN, since our DFT code can't add it with our PAW files that hold 4f electrons in the core."], "values": {"energy_to_exchange_two_nearby_atoms_eV": 3.19}, "structure": {"cell": {"a": 6.999, "b": 4.696, "c": 8.61}, "sites": [["Tm", "4c", 0.0095, 0.25, 0.1671], ["Tm", "4c", 0.1437, 0.25, 0.5804], ["Pt", "4c", 0.2411, 0.25, 0.9067]], "relaxed_in": "r²SCAN", "starting_structure": "a calculated one from the Materials Project"}, "ground_state": {"method": "r²SCAN", "program": "our DFT code", "energy_above_hull_meV_per_atom": 0, "magnetic_order_without_4f_moments": "none"}, "notes_on_the_results": {"notes": ["The cheapest pair that stays exchanged is Pt–Tm2 (2.89 Å), whose exchange takes 3.19 eV.", "The mean distance to the atoms that were nearest to each site goes from 2.90 to 3.38 Å with Tm on Pt's site (6 Tm and 1 Pt, which end at 2.69 to 3.72 Å) and from 2.88 to 2.87 Å with Pt on Tm2's site (1 Tm and 3 Pt, which end at 2.69 to 3.07 Å). Those atoms are each site's nearest before the swap, and needn't be so afterwards. The distances that shorten by 0.4 Å or more, to under 3.6 Å, are 1 Pt–Tm from 3.68 to 2.73 Å, 3 Pt–Tm from 3.37 to 2.82 Å, 2 Pt–Tm from 3.58 to 3.04 Å and 1 Pt–Tm from 4.42 to 3.17 Å. In all, 1 Pt and 1 Tm move by 1.1 to 1.3 Å.", "A learned potential (PET-OMat) gave DFT its first guesses, and found no other low minimum by pushing the atoms around this pair, leaving aside any in which it goes back. Also relaxed: Pt–Tm2 (2.82 Å), 0.42 eV higher; Pt–Tm1 (3.00 Å), 1.08 eV higher. That comparison is only on the relaxation's coarser k-points. Pt–Tm1 (2.77 Å) and Pt–Tm1 (3.58 Å) don't count, since on relaxing one of the two atoms goes back to its own site."]}, "run_times": {"this_property": ["The learned potential PET-OMat, relaxations of a supercell with an antisite pair, 2 runs (48 atoms): 37 s (1 defect position) and 52 s (4 defect positions) on 16 vCPUs (AMD EPYC).", "Our DFT code, r²SCAN relaxation in a fixed cell, 6 runs (48 atoms, 16 k-points): from 53 s (4 steps) to 5.2 min (26 steps) on 16 vCPUs (AMD EPYC), summing to 14 min.", "Our DFT code, r²SCAN single point, 12 runs: from 19 s (12 atoms, 588 k-points) to 3.2 min (48 atoms, 147 k-points) on 16 vCPUs (AMD EPYC), summing to 27 min.", "Our DFT code, r²SCAN single point (12 atoms, 64 k-points): 11 s on 4 vCPUs (AMD EPYC).", "Together these used 11 vCPU-hours.", "Its runs, timed or not, include those on the perfect crystal."]}}